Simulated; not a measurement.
{"formula": "HfTaNiP", "space_group": "P2_1/m", "property": "Bader charges", "method": {"name": "r²SCAN, with Bader's analysis of the density", "program": "our DFT code", "known_error": "In our tests on over 100 crystals, our DFT code's and VASP's mean charges of an element differed by 0.01 e in the median, and by about 0.3 e at most, in perchlorates, where our DFT code's match a calculation with all the electrons."}, "notes": ["A Bader charge is not an oxidation state: in a salt it's usually smaller, and in an alloy it also counts how the atoms share the space.", "Our own script averages the atoms' charges, and gives any maximum of the density on a bond between two like atoms of a non-metal or metalloid to those atoms.", "Electrons between the atoms, as in an electride, count as an atom's unless the density has a maximum there.", "The values leave out spin–orbit coupling."], "values": {"mean_charges_e": {"Hf": 1.53, "Ta": 1.1, "Ni": -1.1, "P": -1.53}, "mean_basin_volumes_Å3": {"Hf": 13.6, "Ta": 15.1, "Ni": 14.2, "P": 17.5}}, "structure": {"cell": {"a": 5.093, "b": 3.517, "c": 7.192, "beta": 110.31}, "sites": [["Hf", "2e", 0.2025, 0.25, 0.4197], ["Ta", "2e", 0.1968, 0.25, 0.9277], ["Ni", "2e", 0.6382, 0.25, 0.7952], ["P", "2e", 0.6447, 0.25, 0.2795]], "relaxed_in": "r²SCAN", "starting_structure": "a calculated one, made by putting other elements into a structure from the Materials Project or the Crystallography Open Database and relaxing it with the learned potential PET-OMat"}, "ground_state": {"method": "r²SCAN", "program": "our DFT code", "energy_above_hull_meV_per_atom": 43, "magnetic_order": "none"}, "run_times": {"this_property": ["Our DFT code, r²SCAN single point with Bader charges (8 atoms, 756 k-points): 17 s on 16 vCPUs (AMD EPYC)."]}}